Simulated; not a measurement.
{"formula": "V2MoAu", "space_group": "P4/nmm", "property": "electric field gradients and quadrupole couplings", "method": {"name": "r²SCAN", "program": "dft", "known_error": "These runs use the DFT code's usual PAW data, as the ground state did."}, "notes": ["The gradients are for atoms at rest. Vzz is the tensor's principal value of largest size. A coupling is the size of eQVzz/h, for the isotope's tabulated quadrupole moment Q (Stone, IAEA, INDC(NDS)-0833, 2021). A site's number counts its element's sites in the structure's order.", "Spin–orbit coupling is left out, which can move the gradients at and beside Au. In our tests it moved some heavy elements' by next to nothing, and Bi's in Bi₂Se₃ by over half.", "The gradients are those of the magnetic state, whose order, uneven filling of the orbitals or slight distortion can give a site a gradient or an asymmetry that the structure's symmetry forbids. Where it makes a site's atoms differ, the largest is given. An NQR line leaves out the hyperfine field of that order, which would split it.", "The remaining notes are on the crystal's structure and ground state.", "r²SCAN can give a metal moments that are too large, or that the real one lacks, and can choose the wrong order."], "caution": "Some of these results are doubtful; see the notes after them.", "structure": {"origin_choice": 2, "cell": {"a": 3.096, "c": 12.459}, "sites": [["V", "2c", 0.25, 0.25, 0.0625], ["V", "2c", 0.25, 0.25, 0.2954], ["Mo", "2c", 0.25, 0.25, 0.8191], ["Au", "2c", 0.25, 0.25, 0.5765]], "relaxed_in": "r²SCAN", "starting_structure": "a calculated one from the Alexandria database"}, "values": {"sites": {"V1": {"Vzz_1e21_V_per_m2": -1.51, "asymmetry": 0.0, "isotope": "51V", "quadrupole_coupling_size_MHz": 1.9, "highest_NQR_line_MHz": 0.407}, "V2": {"Vzz_1e21_V_per_m2": 1.53, "asymmetry": 0.0, "isotope": "51V", "quadrupole_coupling_size_MHz": 1.93, "highest_NQR_line_MHz": 0.413}, "Mo": {"Vzz_1e21_V_per_m2": 3.64, "asymmetry": 0.0, "isotope": "95Mo", "quadrupole_coupling_size_MHz": 1.93, "highest_NQR_line_MHz": 0.58}, "Au": {"Vzz_1e21_V_per_m2": -11.2, "asymmetry": 0.0, "Vzz_axis": "along c (towards a neighbouring Mo)", "isotope": "197Au", "quadrupole_coupling_size_MHz": 149, "highest_NQR_line_MHz": 74.3}}}, "ground_state": {"method": "r²SCAN", "program": "dft", "energy_above_hull_meV_per_atom": 44, "magnetic_order": "antiferromagnetic"}, "notes_on_the_results": {"notes": ["By Löwdin's projections in the DFT code, Au's d orbitals hold 9.63 electrons, and dxy + dx²−y² − (dxz + dyz)/2 − dz² is +0.03, with z along the axis of Vzz. These counts move charge from anions to cations, so they compare only between sites with like neighbours, and to about 0.03 electron. A positive imbalance makes Vzz more positive, but uneven p orbitals, which aren't counted, often outweigh it.", "The gradient at Au is less sure than the known error says. Those of linear gold(I) were 11 to 38% too small, and those of square-planar gold(III) up to 1.9 mm/s off, most of all where the measured one is near zero.", "At V1, V2 and Mo, a coarser mesh of k-points may change the gradient by up to a quarter, or by 0.04 × 10²¹ V/m² where it is small."]}, "run_times": {"this_property": ["r²SCAN single point with electric field gradients (8 atoms, 3,380 k-points, spin-polarised): 2.5 min on 16 vCPUs (Intel Xeon).", "r²SCAN single point with electric field gradients on a coarser k-mesh as a check (8 atoms, 1,536 k-points, spin-polarised): 8.6 min on 4 vCPUs (Intel Xeon).", "r²SCAN single point (8 atoms, 726 k-points, spin-polarised): 3.5 min on 4 vCPUs (AMD EPYC).", "Together these used 89 vCPU-minutes."]}}